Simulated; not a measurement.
{"formula": "BaMgPdGa2", "space_group": "Imm2", "property": "orbital make-up of the electronic states", "method": {"name": "r²SCAN, with Löwdin's projections of the states", "program": "our DFT code", "known_error": "In our tests on 61 crystals, our DFT code and VASP agreed within 0.05 eV on a centre and 1 point on a share nine times in ten, but another choice of orbitals often changes a share by 10 to 60% of itself, and typically moves a centre by 0.1 eV, or by 0.3 for an early metal's d and 0.7 for a metal's p."}, "notes": ["Our DFT code projects the states on free atoms' orbitals, made orthogonal by Löwdin's method, and our own script averages over energy, so counts and shares are approximate.", "A shell's centre is the mean energy of the middle 80% of its filled states, over all its element's atoms, and its marks are the means around their 10% and 90% points. Its count includes its share of the bonds, so a formally empty shell has one too.", "Energies are from the Fermi level, and states are counted down to −12 eV, or −17 for Ba 5p, Ga 4s and Ga 4p. A shell may have gaps between its marks, so its centre is a mean and needn't be a level. Weight in a distant band can pull a mark far out, and the centre too.", "Densities of states are of both spins, and are converged to about 5%, except beside narrow peaks and in dips. Those at the Fermi level are averaged over about 0.1 eV, so beside a steep edge they take in its tail.", "The rest of the states lies in shells that aren't named, such as most elements' outer s, or in no orbital, as between the atoms. Most metals' empty p shells aren't projected on, so their neighbours' counts and shares take in part of that weight.", "The empty d shell of Ba is projected on for the shares, and not for the counts.", "The d shell of Ba is wide enough to take in part of the neighbours' states, so its weight at the Fermi level can be too high.", "These states are calculated without spin–orbit coupling, which would split Ba 5p."], "values": {"filled_shells": {"Ba 5p": {"electrons_per_atom": 5.9, "centre_eV": -13.43, "lower_mark_eV": -13.6, "upper_mark_eV": -12.6}, "Pd 4d": {"electrons_per_atom": 9.5, "centre_eV": -2.97, "lower_mark_eV": -3.7, "upper_mark_eV": -2.1}, "Ga 4s": {"electrons_per_atom": 1.4, "centre_eV": -5.99, "lower_mark_eV": -8.0, "upper_mark_eV": -2.0}, "Ga 4p": {"electrons_per_atom": 2.7, "centre_eV": -2.15, "lower_mark_eV": -6.5, "upper_mark_eV": -0.3}}, "states_at_the_fermi_level_per_eV_per_atom": 0.41, "mean_states_per_eV_per_atom_in_ranges_from_the_fermi_level": {"−1.5 to 0 eV": 0.52, "−0.3 to 0 eV": 0.55, "0 to 0.3 eV": 0.38, "0 to 1.5 eV": 0.41}, "shares_at_the_fermi_level_percent": {"Ga 4p": 52, "Ba 5d": 23, "Pd 4d": 10, "Ga 4s": 5, "the rest": 11}, "states_at_the_fermi_level_per_eV_per_atom_of_its_element": {"Ba 5d": 0.46, "Pd 4d": 0.2, "Ga 4s": 0.049, "Ga 4p": 0.53}}, "structure": {"cell": {"a": 4.469, "b": 4.59, "c": 11.146}, "sites": [["Ba", "2a", 0, 0, 0], ["Mg", "2b", 0, 0.5, 0.2501], ["Pd", "2a", 0, 0, 0.6214], ["Ga", "2a", 0, 0, 0.3868], ["Ga", "2b", 0, 0.5, 0.7481]], "relaxed_in": "r²SCAN", "starting_structure": "a calculated one from the Alexandria database"}, "ground_state": {"method": "r²SCAN", "program": "our DFT code", "energy_above_hull_meV_per_atom": 91, "magnetic_order": "none"}, "notes_on_the_results": {"notes": ["Within 1.5 eV of the Fermi level the density of states, per eV and atom and averaged over about 0.1 eV, is highest (0.62) at −0.65 eV. It stays above half of that from −1.48 to +1.38 eV. Within 1.5 eV of the Fermi level it is lowest (0.28) at the upper end of that range."]}, "run_times": {"this_property": ["Our DFT code, r²SCAN single point with density of states, 2 runs (5 atoms, 9×9×9 k-mesh, 16×16×16 k-mesh for the density of states): 32 to 38 s each on 16 vCPUs (Intel Xeon).", "Of these, the runs added for the analysis of the shells (methods run: r²SCAN) used 10 vCPU-minutes.", "Of these, the runs added for the analysis of the Fermi level (methods run: r²SCAN) used 8.5 vCPU-minutes.", "A calculation may also rest on runs that weren't added for it."]}}